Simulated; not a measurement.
{"formula": "La2ScCrS6", "space_group": "P2_1/c", "property": "surface energy and band edges", "of": {"face": "(1 0 -1)", "termination": "S, with S at 0.09 Å and S at 0.57 Å beneath it as cut"}, "method": {"name": "r²SCAN on a slab, with HSE06 for the band edges that are marked so", "program": "dft", "known_error": "Magnets with a gap are untested, and on ten faces of other crystals ionisation energies were on average 0.8 eV too low in r²SCAN and 0.4 eV off in HSE06, and up to 1.7 and 1.1 too low."}, "notes": ["The slab was started in the crystal's magnetic order, and no other was tried at the face.", "The band edges are the crystal's own, and leave out the face's states in the gap.", "The moments are sizes, for each element's outermost atoms, however deep those lie. Each is within a sphere whose radius is about 0.4 of its atom's shortest bond, so a change in that bond at the face changes the value by that alone.", "The cut breaks 9.0 La–S (2.89 to 3.05 Å), 3.0 Cr–S (2.43 Å) and 3.0 Sc–S (2.57 Å) bonds per nm², for the two new faces together.", "The slab's atoms weren't shaken in DFT, so any distortion that orders the orbitals at the face may have been missed. In our tests with a U on six faces whose ions have a choice of orbitals, shaking lowered two surface energies, by 12 and 23%.", "The slab is bare and stoichiometric. A learned potential (PET-OMat) chose its cut and starting positions, from which r²SCAN relaxed it, with its middle held. A reconstruction may have been missed.", "The remaining notes are on the crystal's structure and ground state.", "r²SCAN can choose the wrong magnetic order, or give one to a crystal that really has none."], "caution": "The crystal's structure or ground state is in some doubt; see the notes after the results.", "structure": {"cell": {"a": 6.489, "b": 7.056, "c": 11.411, "beta": 124.03}, "sites": [["La", "4e", 0.2829, 0.0917, 0.7513], ["Sc", "2a", 0, 0, 0], ["Cr", "2d", 0.5, 0, 0.5], ["S", "4e", 0.1537, 0.021, 0.2576], ["S", "4e", 0.2425, 0.6856, 0.0504], ["S", "4e", 0.3735, 0.199, 0.0516]], "relaxed_in": "r²SCAN", "starting_structure": "a calculated one from the Alexandria database", "slab": {"atoms": 60, "thickness_A": 19.5, "surface_cell": {"a": 7.06, "b": 9.46, "gamma": 90.0}}}, "values": {"surface_energy_J_per_m2": 0.79, "ionisation_energy_eV": 5.81, "electron_affinity_eV": 4.4, "ionisation_energy_hse06_eV": 6.13, "electron_affinity_hse06_eV": 4.09, "gap_at_face_eV": 1.26, "filled_surface_states_above_valence_top_eV": 0.14, "tensile_surface_stress_averaged_over_directions_N_per_m": 0.7, "outer_atoms_move_out_from_slab_middle_A": {"S": -0.05}, "moment_within_spheres_of_topmost_atoms_μB": {"Cr": 2.63}, "their_moment_within_spheres_in_the_crystal_μB": {"Cr": 2.7}}, "ground_state": {"method": "r²SCAN", "program": "dft", "energy_above_hull_meV_per_atom": 13, "magnetic_order": "antiferromagnetic"}, "notes_on_the_results": {"notes": ["The remaining notes are on the crystal's structure and ground state.", "Without a U, the gap in r²SCAN of a compound with moments on an open d shell can be several times too narrow."]}, "run_times": {"this_property": ["The learned potential PET-OMat, first guess at the structure, which DFT may not use (20 atoms): 8 s on 4 vCPUs (Intel Xeon).", "The learned potential PET-OMat, screening and relaxations of candidate slabs, 5 runs: from 50 s (at most 96 atoms, 1 face) to 5.5 min (at most 96 atoms, 14 faces) on 16 vCPUs (Intel Xeon), summing to 11 min.", "r²SCAN relaxation in a fixed cell, 6 runs (spin-polarised, cell with vacuum): from 62 s (40 atoms, 9 k-points, 5 steps) to 1.8 min (60 atoms, 9 k-points, 4 steps) on 16 vCPUs, summing to 8.1 min.", "r²SCAN single point, 18 runs (spin-polarised): from 10 s (20 atoms, 36 k-points) to 20 min (60 atoms, 72 k-points, cell with vacuum) on 16 vCPUs, summing to 40 min.", "r²SCAN single point (120 atoms, 40 k-points, spin-polarised, cell with vacuum): 8.9 min on 32 vCPUs (AMD EPYC).", "r²SCAN single point with band energies, 4 runs (spin-polarised): from 8 s (20 atoms, 24 k-points, bands at 1 k-point) to 2.8 min (60 atoms, 9 k-points, bands at 17 k-points, cell with vacuum) on 16 vCPUs (AMD EPYC), summing to 8.1 min.", "HSE06 single point with band energies (20 atoms, 24 k-points, bands at 1 k-point, spin-polarised): 37 s on 16 vCPUs (AMD EPYC).", "HSE06 single point, 3 runs (40 atoms, 4 k-points, spin-polarised, cell with vacuum): 1.7 to 1.9 min each on 16 vCPUs (AMD EPYC), summing to 5.3 min.", "Together these used 24 vCPU-hours.", "These runs were for 5 cuts of its faces together."]}}